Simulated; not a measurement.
{"material": "Pm-3m YAg(111) on R-3m Bi(0001)", "family": "joints between two conductors", "design": {"substrate": "Bi", "film": "YAg", "fit": 1}, "method": "One abrupt interface between two stoichiometric slabs in vacuum, at 0 K, with the film strained to the substrate. Indices are on the axes of each space group's standard setting. Each crystal was relaxed beforehand in r²SCAN+rVV10 in VASP. The learned potential PET-MAD ranked its faces and endings, and with D3 chose the arrangement, and but for magnetic metals and some other magnets set the film's thinning and inner displacements and each slab's far face, which DFT holds as they are. r²SCAN+rVV10 in our DFT code (PAW, 480 eV, dipole correction) relaxed up to 6 Å on each side of the interface, and the same atoms of each slab alone, for up to three pairs of endings. The values are those of the pair with the highest work of separation less the cost of its two cuts, which is the potential's less what the bare slabs gain in DFT.", "check_against_measurements": {"summary": "The works were compared with published values for 30 pairs. The 6 pairs of solid elements, whose values rest on estimated surface energies, were 0.27 J/m² off (root mean square), but the 24 of a metal on a carbide, nitride or boride, mostly measured as liquid drops and then raised by 28% (the median by which the solid metals' calculated surface energies exceed their liquids' measured surface tensions), were 1.3 J/m² too high on average, and their differences hardly beat predicting none (1.15 against 1.26 J/m²). The work functions of 41 faces, nearly all of elements, were 0.31 eV off, and 0.11 eV too low on average. Works between other compounds, and the distance, are unchecked. About a fifth of the library was added after this comparison: most of its magnets, ordered alloys and semimetals, every crystal of over 24 atoms, and those with Pr, Nd or a noble gas.", "properties": {"work of separation": {"bar": "missed, with an error in a change of 1.18 J/m², against a bar of 0.45 and 1.44 for predicting no change", "least_change_taken_as_resolved": "1.45 J/m²"}, "contact potential": {"bar": "missed, with an error in a change of 0.41 eV, against a bar of 0.30 and 0.82 for predicting no change", "least_change_taken_as_resolved": "0.45 eV"}}}, "warnings": ["Nothing tests how far the two crystals would react in time, or whether this interface could be grown. Other faces, endings or oxygen contents can give very different values."], "caution": "Some of these results are doubtful; see the notes after them.", "substrate": {"formula": "Bi", "space_group": "R-3m", "lattice_lengths_A": [4.524, 4.524, 12.052], "face": "(0001)", "cells_in_the_ending": 1, "outer_planes_before_relaxing": "Bi, Bi at 1.6 Å", "bare_work_function_eV": 4.11}, "film": {"formula": "YAg", "space_group": "Pm-3m", "lattice_lengths_A": [3.61, 3.61, 3.61], "face": "(111)", "cells_in_the_ending": 1, "outer_planes_before_relaxing": "Y, Ag at 1.0 Å, Y at 2.1 Å", "on_the_relaxed_bare_face": "each element's outermost atom lies at a depth of 0.0 Å for Y and 0.9 Å for Ag", "note": "The lattice lengths are the unstrained crystal's, and the bare levels the strained film's.", "bare_work_function_eV": 2.73}, "fit": "3 cells of YAg(111) on 4 of Bi(0001), with [11-2] along [1-210], in 70.9 Å² and 60 atoms; the film is strained by +2.3% and +2.3% in the plane and −1.6% along its normal", "values": {"work_of_separation_J_per_m2": 1.89, "shortest_distance_across_A": 3.07, "contact_potential_eV": -1.39}, "standard_errors": {}, "definitions": {"work_of_separation_J_per_m2": "The energy to part the interface into two relaxed slabs, with the film still strained.", "shortest_distance_across_A": "The shortest distance between an atom of the substrate and one of the film.", "contact_potential_eV": "The film's work function less the substrate's, on the bare faces that join."}, "search": ["the learned potential PET-MAD, with D3's dispersion, relaxed 32 placings of 2 pairs of endings, and has a work of separation of 1.95 J/m² for this one", "Bi ends, before relaxing and in one cell of its face, in Bi, Bi at 1.6 Å", "YAg ends, before relaxing and in one cell of its face, in Y, Ag at 1.0 Å, Y at 2.1 Å"], "other_endings": ["in the same DFT with YAg ending in Ag, Y at 1.0 Å, Ag at 2.1 Å, which ranks 0.57 J/m² behind: contact potential −0.75 eV and work of separation 1.32 J/m², with a bare work function of 3.36 eV for YAg and Ag–Bi nearest across (its joined cell's furthest atom, of Bi, moved 2.65 Å; less sure, for a rearranged joined cell and a slab that may have changed form)"], "bonding": "shortest distance across 3.07 Å (Ag–Bi, the film's atom first); contacts within 1.17 times their covalent radii and 0.7 Å of both atoms' shortest: Ag–Bi 4.2 per nm² at 3.07–3.11 Å, Y–Bi 29.6 per nm² at 3.10–3.77 Å", "structure": {"cell_A": [[9.047, 0.0, 0.0], [-4.524, 7.835, 0.0], [0.0, 0.0, 35.84]], "symbols": "Bi Bi Bi Bi Bi Bi Bi Bi Bi Bi Bi Bi Bi Bi Bi Bi Bi Bi Bi Bi Bi Bi Bi Bi Ag Y Ag Y Ag Y Ag Y Ag Y Ag Y Ag Y Ag Y Ag Y Ag Y Ag Y Ag Y Ag Y Ag Y Ag Y Ag Y Ag Y Ag Y", "substrate_atoms": 24, "positions_from_the_learned_potential_A": [[-0.01, 2.62, 6.53], [2.25, 3.92, 8.14], [2.26, 1.3, 10.68], [-0.02, 2.61, 12.27], [3.14, 0.14, 15.01], [2.11, 2.62, 17.36], [-2.27, 6.53, 6.53], [4.52, 0.01, 8.14], [-0.0, 5.22, 10.68], [-2.25, 6.54, 12.27], [3.04, 5.04, 15.01], [-0.01, 5.23, 15.91], [4.52, 2.62, 6.53], [6.78, 3.92, 8.14], [6.78, 1.3, 10.68], [4.52, 2.61, 12.33], [9.04, 0.01, 15.86], [5.73, 0.54, 17.35], [2.26, 6.53, 6.53], [9.04, 0.01, 8.14], [4.52, 5.22, 10.68], [2.26, 6.51, 12.26], [7.35, 2.66, 15.02], [5.73, 4.71, 17.37], [-3.02, 5.23, 29.31], [0.0, 0.01, 28.58], [3.02, 0.01, 27.61], [-3.02, 5.23, 26.49], [-0.0, 0.01, 25.58], [3.01, 0.01, 24.51], [-3.02, 5.23, 23.48], [-0.0, 0.01, 22.49], [-1.58, 7.71, 21.32], [5.95, 5.09, 20.47], [0.0, 0.01, 19.59], [-1.73, 7.46, 18.14], [6.03, 0.01, 29.31], [4.52, 2.62, 28.58], [-1.51, 2.62, 27.61], [6.03, 0.01, 26.49], [4.52, 2.62, 25.58], [-1.51, 2.62, 24.51], [6.03, 0.01, 23.48], [4.52, 2.62, 22.52], [-1.35, 2.63, 21.32], [5.95, 0.16, 20.46], [4.52, 2.62, 19.27], [-1.06, 2.62, 18.14], [1.51, 2.62, 29.31], [0.0, 5.23, 28.58], [3.02, 5.23, 27.61], [1.51, 2.62, 26.49], [-0.0, 5.23, 25.58], [3.01, 5.23, 24.51], [1.51, 2.62, 23.48], [-0.0, 5.23, 22.5], [2.93, 5.37, 21.32], [1.67, 2.62, 20.47], [0.0, 5.24, 19.6], [2.79, 5.62, 18.14]], "relaxed_positions_A": [[-0.01, 2.62, 6.53], [2.25, 3.92, 8.14], [2.26, 1.3, 10.68], [-0.0, 2.63, 12.28], [3.34, 0.13, 14.94], [2.14, 2.79, 17.35], [-2.27, 6.53, 6.53], [4.52, 0.01, 8.14], [-0.0, 5.22, 10.68], [-2.28, 6.53, 12.28], [3.05, 4.9, 14.93], [0.05, 5.19, 15.88], [4.52, 2.62, 6.53], [6.78, 3.92, 8.14], [6.78, 1.3, 10.68], [4.51, 2.61, 12.35], [9.06, 0.01, 15.52], [5.59, 0.45, 17.34], [2.26, 6.53, 6.53], [9.04, 0.01, 8.14], [4.52, 5.22, 10.68], [2.23, 6.54, 12.29], [7.22, 2.67, 14.96], [5.89, 4.59, 17.38], [-2.99, 5.25, 29.26], [0.02, 0.02, 28.54], [3.04, 0.02, 27.57], [-2.99, 5.25, 26.45], [0.02, 0.03, 25.54], [3.04, 0.02, 24.47], [-2.99, 5.25, 23.44], [0.02, 0.02, 22.52], [-1.62, 7.74, 21.27], [6.03, 5.09, 20.43], [0.03, 0.03, 19.73], [-1.98, 7.58, 17.99], [6.05, 0.02, 29.26], [4.55, 2.64, 28.54], [-1.48, 2.64, 27.57], [6.05, 0.02, 26.45], [4.54, 2.64, 25.54], [-1.49, 2.64, 24.47], [6.05, 0.02, 23.44], [4.54, 2.65, 22.5], [-1.3, 2.59, 21.29], [5.92, 0.15, 20.44], [4.53, 2.63, 19.3], [-0.98, 2.36, 17.98], [1.53, 2.64, 29.26], [0.02, 5.25, 28.54], [3.04, 5.25, 27.57], [1.53, 2.64, 26.45], [0.02, 5.25, 25.54], [3.04, 5.25, 24.47], [1.53, 2.64, 23.44], [0.03, 5.25, 22.44], [2.98, 5.44, 21.26], [1.69, 2.7, 20.44], [0.04, 5.29, 19.48], [3.07, 5.83, 17.95]], "largest_force_eV_per_A": 0.061}, "notes_on_the_results": {"warnings": ["Bi has few states at its Fermi level, which its faces, strain or doping can therefore move, and it's calculated without spin–orbit coupling.", "The joined cell has rearranged, moving an atom of Bi in Bi by 1.9 Å, and another search could end elsewhere.", "In the joined cell, through much of the slab of Bi, some distances between neighbours have changed by about 0.8 Å beyond any strain, so it may no longer have the structure that is named."]}, "run_times": ["structure search with the learned potential PET-MAD and D3 (60 atoms): 126 s on 16 vCPUs (AMD EPYC).", "r²SCAN+rVV10 relaxation of a slab in our DFT code, 5 runs (24 to 60 atoms): 35 to 218 s each on 16 vCPUs (AMD EPYC, Intel Xeon).", "r²SCAN+rVV10 single point of a slab in our DFT code, 2 runs (60 atoms): 228 to 234 s each on 60 vCPUs (Intel Xeon).", "r²SCAN+rVV10 single point of a slab in our DFT code, 3 runs (24 to 36 atoms): 57 to 266 s each on 16 vCPUs (AMD EPYC, Intel Xeon)."]}